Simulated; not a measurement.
{"formula": "NiFeSe4", "space_group": "C2/m", "property": "orbital make-up of the electronic states", "method": {"name": "r²SCAN+rVV10, with Löwdin's projections of the states", "program": "our DFT code", "known_error": "In our tests on 61 crystals, our DFT code and VASP agreed within 0.05 eV on a centre and 1 point on a share nine times in ten, but another choice of orbitals often changes a share by 10 to 60% of itself, and typically moves a centre by 0.1 eV, or by 0.3 for an early metal's d and 0.7 for a metal's p."}, "notes": ["Our DFT code projects the states on free atoms' orbitals, made orthogonal by Löwdin's method, and our own script averages over energy, so counts and shares are approximate.", "A shell's centre is the mean energy of the middle 80% of its filled states, over all its element's atoms, and its marks are the means around their 10% and 90% points. Its count includes its share of the bonds, so a formally empty shell has one too.", "Energies are from the Fermi level, and states are counted down to −12 eV, or −17 for Se 4p. A shell may have gaps between its marks, so its centre is a mean and needn't be a level. Weight in a distant band can pull a mark far out, and the centre too.", "Densities of states are of both spins, and are converged to about 5%, except beside narrow peaks and in dips. Those at the Fermi level are averaged over about 0.1 eV, so beside a steep edge they take in its tail.", "The rest of the states lies in shells that aren't named, such as most elements' outer s, or in no orbital, as between the atoms. Most metals' empty p shells aren't projected on, so their neighbours' counts and shares take in part of that weight.", "These states are calculated without spin–orbit coupling, which would split Se 4p.", "The remaining notes are on the crystal's structure and ground state.", "A non-collinear magnetic order, of which none was calculated, may be lower.", "Without a U, r²SCAN+rVV10 can turn an insulating sulfide or selenide with moments into a metal, as r²SCAN did GaV₄S₈ in our tests, though most such metals had no gap in HSE06 either.", "r²SCAN+rVV10 can give a metal moments that are too large, or that the real one lacks, and can choose the wrong order."], "caution": "The crystal's structure or ground state is in some doubt; see the notes after the results.", "structure": {"cell": {"a": 12.023, "b": 3.474, "c": 6.154, "beta": 119.69}, "sites": [["Ni", "2a", 0, 0, 0], ["Fe", "2d", 0, 0.5, 0.5], ["Se", "4i", 0.1219, 0, 0.787], ["Se", "4i", 0.38, 0, 0.7156]], "relaxed_in": "r²SCAN+rVV10", "starting_structure": "a calculated one from the Alexandria database"}, "values": {"filled_shells": {"Ni 3d": {"electrons_per_atom": 8.6, "centre_eV": -2.8, "lower_mark_eV": -4.4, "upper_mark_eV": -1.5}, "Fe 3d": {"electrons_per_atom": 6.6, "centre_eV": -2.71, "lower_mark_eV": -4.7, "upper_mark_eV": -0.5}, "Se 4p": {"electrons_per_atom": 4.4, "centre_eV": -3.61, "lower_mark_eV": -5.9, "upper_mark_eV": -1.0}}, "states_at_the_fermi_level_per_eV_per_atom": 0.47, "mean_states_per_eV_per_atom_in_ranges_from_the_fermi_level": {"−1.5 to 0 eV": 0.58, "−0.3 to 0 eV": 0.41, "0 to 0.3 eV": 0.51, "0 to 1.5 eV": 0.74}, "shares_at_the_fermi_level_percent": {"Fe 3d": 47, "Se 4p": 42, "Ni 3d": 8, "the rest": 4}, "states_at_the_fermi_level_per_eV_per_atom_of_its_element": {"Ni 3d": 0.22, "Fe 3d": 1.32, "Se 4p": 0.29}}, "ground_state": {"method": "r²SCAN+rVV10", "program": "our DFT code", "energy_above_hull_meV_per_atom": 55, "magnetic_order": "antiferromagnetic"}, "notes_on_the_results": {"notes": ["Within 1.5 eV of the Fermi level the density of states, per eV and atom and averaged over about 0.1 eV, is highest (1.08) at +1.45 eV. Within 1.5 eV of the Fermi level it is lowest (0.39) at −0.15 eV.", "The remaining notes are on the crystal's structure and ground state.", "Another structure of this formula, one from the Materials Project in space group P2_1/c, lies 48 meV per atom below the crystal."]}, "run_times": {"this_property": ["Our DFT code, r²SCAN+rVV10 single point with density of states (12 atoms, 240 k-points, 1,463-point k-mesh for the density of states, spin-polarised): 59 s on 16 vCPUs (AMD EPYC)."]}}